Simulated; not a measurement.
{"formula": "BaYSe2", "space_group": "R-3m", "property": "relaxed structure and formation energy", "method": {"name": "r²SCAN+rVV10", "program": "dft"}, "notes": ["A learned potential took the relaxation's first steps, and DFT finished it. No distortion of lower symmetry was looked for, except any that an order of spins or orbitals brings, so the crystal may be unstable against one.", "The hull is built from a list of measured and predicted phases of these elements, in the same method. Most of those were relaxed by a learned potential and then loosely by DFT, which in a few left the potential's cell as it was.", "In our tests the cohesive energies of 22 transition metals missed by 0.4 eV per atom on average, and a compound carries its elements' errors in proportion.", "The states at the Fermi level are averaged over about 0.1 eV.", "The formation energy is relative to bcc Ba, hcp Y (ferromagnetic in r²SCAN+rVV10, unlike the real metal; the moments lower that metal by about 40 meV per Y atom) and trigonal Se.", "Our list of phases has no other structure of this formula, so none was compared."], "values": {"formation_energy_eV_per_atom": -2.212, "energy_above_hull_meV_per_atom": 6, "cohesive_energy_eV_per_atom": 5.21, "band_gap_eV": 0.0, "states_at_fermi_level_per_eV_per_atom": 0.39, "unenhanced_sommerfeld_coefficient_mJ_per_K2_per_mol_of_atoms": 0.92, "density_g_per_cm3": 5.57, "volume_Å3_per_atom": 28.65, "magnetic_order": "none", "dimensions_of_bonding": 3, "is_polar": false, "nearest_neighbours_Å": {"Y–Se": 2.91, "Ba–Se": 3.23}, "neighbours": {"Ba": "6 Se at 3.23 Å [BaSe₆ octahedron, angles 82 to 98°]", "Y": "6 Se at 2.91 Å [YSe₆ octahedron, angles 86 to 94°]", "Se": "3 Y at 2.91 Å and 3 Ba at 3.23 Å"}, "lowest_mixture_of_other_formulas": [{"formula": "BaSe", "space_group": "Fm-3m", "share_of_atoms": 0.5, "formation_energy_eV_per_atom": -2.395, "structure_is_from": "the Materials Project"}, {"formula": "YSe", "space_group": "Fm-3m", "share_of_atoms": 0.5, "formation_energy_eV_per_atom": -2.041, "structure_is_from": "the Materials Project"}], "energy_above_that_mixture_meV_per_atom": 6}, "structure": {"cell": {"a": 4.249, "c": 21.99}, "sites": [["Ba", "3a", 0, 0, 0], ["Y", "3b", 0, 0, 0.5], ["Se", "6c", 0, 0, 0.2378]], "relaxed_in": "r²SCAN+rVV10", "before_relaxation": {"source": "a calculated one from the Alexandria database", "space_group": "R-3m", "cell": {"a": 4.29, "c": 22.177}, "sites": [["Ba", "3a", 0, 0, 0], ["Y", "3b", 0, 0, 0.5], ["Se", "6c", 0, 0, 0.2376]]}}, "notes_on_the_results": {"notes": ["Through its 6 Se, Ba shares edges with 6 Ba and 6 Y, and corners with 6 Y. Through its 6 Se, Y shares edges with 6 Ba and 6 Y, and corners with 6 Ba.", "The relaxed crystal is itself among the listed phases, one from Alexandria.", "No lower state came from starting with parallel or opposed spins. The first, coarse run had moments, which died in the relaxation."], "on_the_method": {"known_error": "On compounds with a large volume per atom in our tests, it missed measured formation enthalpies by 0.06 eV per atom and volumes by 1.7% on average. Its competing phases and elements may have used any of our builds. Put on one zero, their energies agreed within 0.13 meV per atom in nine of ten, but about one magnetic run in fifty ended in another state."}}, "run_times": {"relaxation_and_ground_state": ["The learned potential PET-MAD, first guess at the structure, which DFT may not use (4 atoms): 11 s on 4 vCPUs (Intel Xeon).", "r²SCAN+rVV10 single point, 7 runs: from 6 s (4 atoms, 338 k-points, spin-polarised, light settings) to 11 s (8 atoms, 169 k-points, spin-polarised, light settings) on 4 vCPUs (AMD EPYC), summing to 56 s.", "r²SCAN+rVV10 single point, 2 runs (8 atoms, 196 k-points, spin-polarised, light settings): 8 to 9 s each on 16 vCPUs (AMD EPYC).", "r²SCAN+rVV10 relaxation, 3 runs (4 atoms): from 11 s (392 k-points, spin-polarised, 5 steps) to 18 s (2,048 k-points, 3 steps) on 16 vCPUs (AMD EPYC), summing to 40 s.", "r²SCAN+rVV10 single point with band energies (4 atoms, 400 k-points, bands at 213 k-points): 14 s on 4 vCPUs (AMD EPYC).", "Together these used 21 vCPU-minutes."]}}